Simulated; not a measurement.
{"material": "P6₃/mmc RhTe(10-10) on P6₃/mmc Nb₂AlC(0001)", "family": "joints between two conductors", "design": {"substrate": "Nb2AlC", "film": "RhTe", "fit": 1}, "method": "One abrupt interface between two stoichiometric slabs in vacuum, at 0 K, with the film strained to the substrate. Indices are on the axes of each space group's standard setting. Each crystal was relaxed beforehand in r²SCAN+rVV10 in VASP. The learned potential PET-MAD ranked its faces and endings, and with D3 chose the arrangement, and but for magnetic metals and some other magnets set the film's thinning and inner displacements and each slab's far face, which DFT holds as they are. r²SCAN+rVV10 in our DFT code (PAW, 480 eV, dipole correction) relaxed up to 6 Å on each side of the interface, and the same atoms of each slab alone, for up to three pairs of endings. The values are those of the pair with the highest work of separation less the cost of its two cuts, which is the potential's less what the bare slabs gain in DFT.", "check_against_measurements": {"summary": "The works were compared with published values for 30 pairs. The 6 pairs of solid elements, whose values rest on estimated surface energies, were 0.27 J/m² off (root mean square), but the 24 of a metal on a carbide, nitride or boride, mostly measured as liquid drops and then raised by 28% (the median by which the solid metals' calculated surface energies exceed their liquids' measured surface tensions), were 1.3 J/m² too high on average, and their differences hardly beat predicting none (1.15 against 1.26 J/m²). The work functions of 41 faces, nearly all of elements, were 0.31 eV off, and 0.11 eV too low on average. Works between other compounds, and the distance, are unchecked. About a fifth of the library was added after this comparison: most of its magnets, ordered alloys and semimetals, every crystal of over 24 atoms, and those with Pr, Nd or a noble gas.", "properties": {"work of separation": {"bar": "missed, with an error in a change of 1.18 J/m², against a bar of 0.45 and 1.44 for predicting no change", "least_change_taken_as_resolved": "1.45 J/m²"}, "contact potential": {"bar": "missed, with an error in a change of 0.41 eV, against a bar of 0.30 and 0.82 for predicting no change", "least_change_taken_as_resolved": "0.45 eV"}}}, "warnings": ["Nothing tests how far the two crystals would react in time, or whether this interface could be grown. Other faces, endings or oxygen contents can give very different values."], "caution": "Some of these results are doubtful; see the notes after them.", "substrate": {"formula": "Nb2AlC", "space_group": "P6_3/mmc", "lattice_lengths_A": [3.097, 3.097, 13.922], "face": "(0001)", "cells_in_the_ending": 1, "outer_planes_before_relaxing": "Nb, C at 1.3 Å, Nb at 2.5 Å", "on_the_relaxed_bare_face": "each element's outermost atom lies at a depth of 0.0 Å for Nb, 1.2 Å for C and 4.7 Å for Al", "bare_work_function_eV": 4.82}, "film": {"formula": "RhTe", "space_group": "P6_3/mmc", "lattice_lengths_A": [4.006, 4.006, 5.693], "face": "(10-10)", "cells_in_the_ending": 1, "outer_planes_before_relaxing": "Te, Rh₂ at 1.2 Å, Te at 2.3 Å", "on_the_relaxed_bare_face": "each element's outermost atom lies at a depth of 0.0 Å for Te and 1.2 Å for Rh", "note": "The lattice lengths are the unstrained crystal's, and the bare levels the strained film's.", "bare_work_function_eV": 4.79}, "fit": "4 cells of RhTe(10-10) on 11 of Nb₂AlC(0001), with [1-210] along [5-4-10], in 91.3 Å² and 152 atoms; the film is strained by +3.5% and −3.2% in the plane and +0.0% along its normal", "values": {"work_of_separation_J_per_m2": 3.47, "shortest_distance_across_A": 2.5, "contact_potential_eV": -0.03}, "standard_errors": {}, "definitions": {"work_of_separation_J_per_m2": "The energy to part the interface into two relaxed slabs, with the film still strained.", "shortest_distance_across_A": "The shortest distance between an atom of the substrate and one of the film.", "contact_potential_eV": "The film's work function less the substrate's, on the bare faces that join."}, "search": ["the learned potential PET-MAD, with D3's dispersion, relaxed 32 placings of 2 pairs of endings, and has a work of separation of 3.68 J/m² for this one", "Nb₂AlC ends, before relaxing and in one cell of its face, in Nb, C at 1.3 Å, Nb at 2.5 Å", "RhTe ends, before relaxing and in one cell of its face, in Te, Rh₂ at 1.2 Å, Te at 2.3 Å"], "other_endings": ["in the same DFT with Nb₂AlC ending in Al, Nb at 2.2 Å, which ranks 1.03 J/m² behind: contact potential +0.58 eV and work of separation 2.44 J/m², with a bare work function of 4.21 eV for Nb₂AlC and Rh–Al nearest across (its joined cell's furthest atom, of Rh, moved 2.03 Å; less sure, for a rearranged joined cell)"], "bonding": "shortest distance across 2.50 Å (Rh–Nb, the film's atom first); contacts within 1.17 times their covalent radii and 0.7 Å of both atoms' shortest: Rh–Nb 19.7 per nm² at 2.50–3.07 Å, Te–Nb 10.9 per nm² at 2.80–3.16 Å", "structure": {"cell_A": [[-1.548, 8.045, 0.0], [-10.838, -2.682, 0.0], [0.0, 0.0, 40.32]], "symbols": "Al Nb C Nb Al Nb C Nb Al Nb C Nb Al Nb C Nb Al Nb C Nb Al Nb C Nb Al Nb C Nb Al Nb C Nb Al Nb C Nb Al Nb C Nb Al Nb C Nb Al Nb C Nb Al Nb C Nb Al Nb C Nb Al Nb C Nb Al Nb C Nb Al Nb C Nb Al Nb C Nb Al Nb C Nb Al Nb C Nb Al Nb C Nb Al Nb C Nb Te Rh Rh Te Te Rh Rh Te Te Rh Rh Te Te Rh Rh Te Te Rh Rh Te Te Rh Rh Te Te Rh Rh Te Te Rh Rh Te Te Rh Rh Te Te Rh Rh Te Te Rh Rh Te Te Rh Rh Te Te Rh Rh Te Te Rh Rh Te Te Rh Rh Te Te Rh Rh Te", "substrate_atoms": 88, "positions_from_the_learned_potential_A": [[-9.29, 1.79, 6.96], [-7.74, 0.89, 9.17], [-9.29, 0.0, 10.41], [-9.29, 1.79, 11.66], [-7.74, 0.89, 13.89], [-9.31, 1.81, 16.1], [-9.31, 0.01, 17.28], [-7.78, 0.88, 18.5], [-10.83, 4.47, 6.96], [-9.29, 3.57, 9.17], [-10.84, 2.68, 10.41], [-10.84, 4.47, 11.66], [-9.29, 3.58, 13.89], [-10.85, 4.46, 16.1], [-10.86, 2.69, 17.38], [-9.29, 3.63, 18.51], [-6.19, 1.79, 6.96], [-4.65, 0.89, 9.17], [-6.19, 0.0, 10.41], [-6.19, 1.79, 11.66], [-4.64, 0.89, 13.89], [-6.17, 1.81, 16.13], [-6.19, 0.0, 17.32], [-4.67, 0.88, 18.61], [-7.74, 4.47, 6.96], [-6.19, 3.57, 9.17], [-7.74, 2.68, 10.41], [-7.74, 4.47, 11.66], [-6.19, 3.58, 13.89], [-7.71, 4.47, 16.11], [-7.73, 2.69, 17.36], [-6.22, 3.57, 18.68], [-7.74, -0.9, 6.96], [-7.74, 6.26, 9.17], [-9.29, 5.36, 10.41], [-7.74, -0.89, 11.66], [-7.74, 6.26, 13.89], [-7.72, -0.89, 16.08], [-9.25, 5.39, 17.3], [-7.71, 6.3, 18.62], [-3.09, 1.79, 6.96], [-1.55, 0.89, 9.17], [-3.1, 0.0, 10.41], [-3.1, 1.79, 11.66], [-1.55, 0.89, 13.89], [-3.09, 1.78, 16.17], [-3.09, -0.0, 17.43], [-1.48, 0.89, 18.64], [-4.64, 4.47, 6.96], [-3.1, 3.57, 9.17], [-4.65, 2.68, 10.41], [-4.64, 4.47, 11.66], [-3.1, 3.58, 13.89], [-4.63, 4.45, 16.16], [-4.64, 2.69, 17.43], [-3.11, 3.58, 18.71], [-4.64, -0.9, 6.96], [-4.65, 6.26, 9.17], [-6.19, 5.36, 10.41], [-4.64, -0.89, 11.66], [-4.64, 6.26, 13.89], [-4.62, -0.89, 16.13], [-6.18, 5.35, 17.4], [-4.66, 6.26, 18.62], [-10.83, -0.9, 6.96], [-9.29, -1.79, 9.17], [-0.0, 0.0, 10.41], [-10.84, -0.89, 11.66], [-9.29, -1.79, 13.89], [-10.87, -0.89, 16.12], [-1.56, 8.01, 17.35], [-9.28, -1.79, 18.47], [-1.54, 4.47, 6.96], [-10.84, 0.89, 9.17], [-1.55, 2.68, 10.41], [-1.55, 4.47, 11.66], [-10.84, 0.89, 13.89], [-1.56, 4.45, 16.16], [-1.56, 2.67, 17.46], [-10.81, 0.9, 18.63], [-3.09, 7.15, 6.96], [-1.55, 6.26, 9.17], [-3.1, 5.36, 10.41], [-3.1, 7.15, 11.66], [-1.55, 6.26, 13.89], [-3.1, 7.13, 16.15], [-3.09, 5.34, 17.42], [-1.54, 6.25, 18.68], [-11.35, 1.72, 33.36], [-2.21, 6.06, 32.13], [-10.42, 4.09, 32.14], [-7.86, -1.63, 31.18], [-11.74, 3.74, 29.9], [-1.09, 0.05, 28.82], [-9.22, -1.96, 28.82], [-9.03, 4.41, 27.65], [-11.35, 1.73, 26.48], [-2.25, 6.05, 25.37], [-10.36, 4.15, 25.34], [-7.85, -1.6, 24.26], [-11.69, 3.74, 23.07], [-11.6, 1.75, 20.99], [-10.91, 4.48, 20.63], [-7.85, -1.36, 20.96], [-5.93, 3.06, 33.36], [-7.63, 4.72, 32.13], [-5.0, 5.43, 32.14], [-2.44, -0.29, 31.18], [-6.32, 5.08, 29.9], [-6.51, -1.29, 28.82], [-3.8, -0.62, 28.82], [-3.61, 5.75, 27.65], [-5.93, 3.07, 26.48], [-7.63, 4.75, 25.28], [-4.94, 5.4, 25.28], [-2.39, -0.29, 24.23], [-6.28, 5.09, 22.89], [-7.65, 4.61, 20.7], [-5.09, 3.3, 21.02], [-3.33, 5.41, 21.01], [-10.58, -2.3, 33.36], [-1.44, 2.04, 32.13], [-9.65, 0.06, 32.14], [-8.64, 2.39, 31.18], [-10.96, -0.29, 29.9], [-1.87, 4.07, 28.82], [-9.99, 2.06, 28.82], [-8.25, 0.39, 27.65], [-10.58, -2.29, 26.48], [-1.5, 2.08, 25.38], [-9.63, 0.07, 25.23], [-8.63, 2.43, 24.25], [-11.13, -0.26, 23.01], [-1.13, -0.06, 21.95], [-10.51, -0.9, 20.55], [-8.92, 2.22, 20.9], [-5.16, -0.96, 33.36], [-6.86, 0.7, 32.13], [-4.23, 1.4, 32.14], [-3.22, 3.73, 31.18], [-5.55, 1.05, 29.9], [-7.29, 2.73, 28.82], [-4.57, 3.4, 28.82], [-2.83, 1.73, 27.65], [-5.16, -0.95, 26.48], [-6.93, 0.73, 25.38], [-4.17, 1.45, 25.28], [-3.22, 3.74, 24.21], [-5.62, 1.13, 23.13], [-6.5, 0.9, 20.67], [-4.5, -1.07, 20.75], [-3.13, 1.41, 20.91]], "relaxed_positions_A": [[-9.29, 1.79, 6.96], [-7.74, 0.89, 9.17], [-9.29, 0.0, 10.41], [-9.29, 1.79, 11.66], [-7.74, 0.89, 13.89], [-9.31, 1.8, 16.11], [-9.31, 0.01, 17.32], [-7.77, 0.88, 18.55], [-10.83, 4.47, 6.96], [-9.29, 3.57, 9.17], [-10.84, 2.68, 10.41], [-10.84, 4.47, 11.66], [-9.29, 3.58, 13.89], [-10.86, 4.46, 16.12], [-10.85, 2.69, 17.4], [-9.27, 3.64, 18.52], [-6.19, 1.79, 6.96], [-4.65, 0.89, 9.17], [-6.19, 0.0, 10.41], [-6.19, 1.79, 11.66], [-4.64, 0.89, 13.89], [-6.18, 1.8, 16.14], [-6.2, 0.02, 17.35], [-4.7, 0.91, 18.64], [-7.74, 4.47, 6.96], [-6.19, 3.57, 9.17], [-7.74, 2.68, 10.41], [-7.74, 4.47, 11.66], [-6.19, 3.58, 13.89], [-7.72, 4.48, 16.12], [-7.74, 2.68, 17.36], [-6.21, 3.56, 18.65], [-7.74, -0.9, 6.96], [-7.74, 6.26, 9.17], [-9.29, 5.36, 10.41], [-7.74, -0.89, 11.66], [-7.74, 6.26, 13.89], [-7.73, -0.89, 16.09], [-9.27, 5.39, 17.31], [-7.71, 6.29, 18.6], [-3.09, 1.79, 6.96], [-1.55, 0.89, 9.17], [-3.1, 0.0, 10.41], [-3.1, 1.79, 11.66], [-1.55, 0.89, 13.89], [-3.1, 1.79, 16.17], [-3.1, 0.0, 17.44], [-1.5, 0.89, 18.62], [-4.64, 4.47, 6.96], [-3.1, 3.57, 9.17], [-4.65, 2.68, 10.41], [-4.64, 4.47, 11.66], [-3.1, 3.58, 13.89], [-4.64, 4.46, 16.17], [-4.63, 2.69, 17.41], [-3.13, 3.59, 18.71], [-4.64, -0.9, 6.96], [-4.65, 6.26, 9.17], [-6.19, 5.36, 10.41], [-4.64, -0.89, 11.66], [-4.64, 6.26, 13.89], [-4.63, -0.89, 16.15], [-6.17, 5.36, 17.42], [-4.66, 6.29, 18.67], [-10.83, -0.9, 6.96], [-9.29, -1.79, 9.17], [-0.0, 0.0, 10.41], [-10.84, -0.89, 11.66], [-9.29, -1.79, 13.89], [-10.87, -0.89, 16.14], [-1.56, 8.01, 17.37], [-9.3, -1.79, 18.5], [-1.54, 4.47, 6.96], [-10.84, 0.89, 9.17], [-1.55, 2.68, 10.41], [-1.55, 4.47, 11.66], [-10.84, 0.89, 13.89], [-1.56, 4.46, 16.17], [-1.56, 2.68, 17.46], [-10.83, 0.89, 18.66], [-3.09, 7.15, 6.96], [-1.55, 6.26, 9.17], [-3.1, 5.36, 10.41], [-3.1, 7.15, 11.66], [-1.55, 6.26, 13.89], [-3.11, 7.13, 16.17], [-3.1, 5.34, 17.44], [-1.53, 6.24, 18.69], [-11.32, 1.71, 33.42], [-2.18, 6.05, 32.19], [-10.39, 4.07, 32.19], [-7.83, -1.64, 31.24], [-11.7, 3.72, 29.96], [-1.06, 0.04, 28.88], [-9.18, -1.97, 28.88], [-8.99, 4.4, 27.71], [-11.31, 1.72, 26.54], [-2.21, 6.05, 25.44], [-10.32, 4.12, 25.4], [-7.82, -1.63, 24.29], [-11.64, 3.76, 23.12], [-11.54, 1.76, 21.03], [-10.84, 4.47, 20.66], [-7.87, -1.31, 20.94], [-5.9, 3.05, 33.42], [-7.6, 4.71, 32.19], [-4.97, 5.42, 32.19], [-2.41, -0.3, 31.24], [-6.28, 5.07, 29.96], [-6.48, -1.3, 28.88], [-3.76, -0.63, 28.88], [-3.57, 5.74, 27.71], [-5.9, 3.06, 26.54], [-7.61, 4.74, 25.34], [-4.92, 5.37, 25.43], [-2.38, -0.3, 24.3], [-6.25, 5.07, 22.92], [-7.57, 4.68, 20.71], [-5.0, 3.29, 20.89], [-3.29, 5.43, 21.03], [-10.54, -2.31, 33.42], [-1.4, 2.03, 32.19], [-9.61, 0.05, 32.19], [-8.6, 2.38, 31.24], [-10.93, -0.3, 29.96], [-1.83, 4.06, 28.88], [-9.96, 2.05, 28.88], [-8.22, 0.38, 27.71], [-10.54, -2.31, 26.54], [-1.46, 2.07, 25.43], [-9.6, 0.06, 25.29], [-8.58, 2.4, 24.31], [-11.07, -0.22, 23.05], [-1.06, -0.02, 22.08], [-10.52, -0.85, 20.59], [-8.89, 2.33, 20.96], [-5.12, -0.97, 33.42], [-6.82, 0.69, 32.19], [-4.19, 1.39, 32.19], [-3.18, 3.72, 31.24], [-5.51, 1.04, 29.96], [-7.25, 2.72, 28.88], [-4.54, 3.39, 28.88], [-2.8, 1.72, 27.71], [-5.12, -0.96, 26.54], [-6.89, 0.66, 25.44], [-4.17, 1.45, 25.39], [-3.2, 3.72, 24.28], [-5.57, 0.95, 23.18], [-6.53, 0.97, 20.72], [-4.56, -1.0, 20.75], [-3.08, 1.36, 20.93]], "largest_force_eV_per_A": 0.044}, "notes_on_the_results": {"warnings": ["The joined cell has rearranged, moving an atom of Rh in RhTe by 2.9 Å, and another search could end elsewhere."]}, "run_times": ["structure search with the learned potential PET-MAD and D3 (152 atoms): 307 s on 16 vCPUs (AMD EPYC).", "r²SCAN+rVV10 relaxation of a slab in our DFT code, 6 runs (64 to 152 atoms): 73 to 1,486 s each on 16 vCPUs (Intel Xeon).", "r²SCAN+rVV10 single point of a slab in our DFT code, 5 runs (64 to 152 atoms): 127 to 443 s each on 16 vCPUs (Intel Xeon)."]}